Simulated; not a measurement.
{"formula": "CaO", "space_group": "Fm-3m", "property": "the optical frequencies, with the atoms that move in each", "method": {"name": "lattice dynamics at Γ, starting from the crystal as relaxed in B3LYP", "program": "our DFT code", "run_in": "B3LYP", "as_run": ["Our DFT code calculated the vibrations at Γ by perturbation theory in B3LYP, for the relaxed crystal."], "in_general": "The harmonic frequencies at the zone centre of the primitive cell are calculated in the ground state's own method and magnetic order, for a metal or an insulator. They leave out the longitudinal shift, anharmonicity and the rest of the zone, so they can't show that a crystal is stable. Against 15 or more crystals' measurements, r²SCAN's and HSE06's highest frequency was typically 2 or 3% off, more if soft. Our DFT code gives the force constants, or VASP the forces on displaced atoms, from which our own scripts take them. The scripts impose the crystal's symmetry and the acoustic sum rule, and find the modes."}, "notes": ["Our DFT code calculated the vibrations at Γ by perturbation theory in B3LYP, for the relaxed crystal."], "values": {"lowest_optical_vibration_at_Γ_in_cm⁻¹": 268, "highest_vibration_at_Γ_without_the_longitudinal_shift_in_cm⁻¹": 268}, "structure": {"cell": {"a": 4.832}, "sites": [["Ca", "4a", 0, 0, 0], ["O", "4b", 0.5, 0.5, 0.5]], "relaxed_in": "B3LYP", "starting_structure": "a measured one from the Crystallography Open Database"}, "notes_on_the_results": {"notes": ["Optical vibrations at Γ in cm⁻¹: 268 (×3). Its kinetic energy is 71% O and 29% Ca. In a polar crystal these are the transverse frequencies.", "Each element's frequency in cm⁻¹, if one of its atoms moved in every primitive cell, all in step, with the other atoms held, as a root mean square over sites and directions: Ca 143 and O 227. That leaves out the forces between an atom and its own copies, the nearest 3.4 Å away, so an atom that moved alone could be far faster. The root mean square of all the frequencies at Γ, with the three acoustic ones as zero, is 190 cm⁻¹."]}, "run_times": {"this_calculation": ["Our DFT code, B3LYP DFPT Γ-point phonons with their ground state (2 atoms, 7×7×7 k-mesh): 10 s on 16 vCPUs (Intel Xeon)."]}}